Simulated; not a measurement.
{"formula": "PuSeBr", "space_group": "Pmmn", "property": "magnetic ground state among collinear orders", "method": {"name": "r²SCAN+rVV10", "program": "dft", "known_error": "On compounds of Ce, Yb and the actinides in our tests, it told rightly whether a magnet has a net moment or is an antiferromagnet in 29 of 41, and gave moments to 30 of 43 that have no magnetic order."}, "notes": ["The moments are spins alone, and a site's is that within a sphere whose radius is about 0.4 of its atom's shortest bond.", "The values with spin–orbit coupling rest on a further run, with no atom moved and the spins started along c. All the others leave it out. A small change in an actinide's spin doesn't show that the coupling matters little.", "A partly filled 5f shell has several states in r²SCAN, and a calculation can end in one that is up to 0.1 eV per atom above the lowest, with another gap and another ranking of the magnetic orders.", "The moments on plutonium are the spins alone, without the orbital moment, which opposes the spin and is usually as large or larger. The real moments on plutonium, and their order, may be quite different, or they may vanish. With five 5f electrons plutonium's real moment is about 1 μB at most, and with six it is zero, so a larger spin here doesn't mean a larger real moment.", "r²SCAN puts the filled 5f levels of plutonium too high and the empty ones too low, so the real gap may be much wider than r²SCAN's."], "caution": "Some of these results are doubtful; see the notes after them.", "values": {"magnetic_order": "antiferromagnetic", "kind_of_order_is_decided_in_this_method": true, "net_moment_μB_per_formula_unit": 0.0, "site_moments_μB": {"Pu": [4.81, -4.81], "Br": [0.04, -0.04]}, "with_spin_orbit": {"sizes_of_spin_moments_μB": {"Pu": 4.63}}, "without_it_on_the_same_k_points": {"sizes_of_spin_moments_μB": {"Pu": 4.81}}}, "structure": {"origin_choice": 2, "cell": {"a": 4.315, "b": 5.72, "c": 7.829}, "sites": [["Pu", "2a", 0.25, 0.25, 0.1614], ["Se", "2b", 0.25, 0.75, 0.0905], ["Br", "2b", 0.25, 0.75, 0.5931]], "relaxed_in": "r²SCAN+rVV10", "starting_structure": "a calculated one from the Alexandria database"}, "ground_state": {"method": "r²SCAN+rVV10", "program": "dft", "energy_above_hull_meV_per_atom": 50}, "notes_on_the_results": {"notes": ["By their coarse meshes of k-points, the list's energies can be several meV off.", "Spins are parallel out to 4.32 Å, and opposed in all of the Pu–Pu pairs at 4.38 Å and in none at 5.72 Å. The spins form (001) layers 2.5 to 5.3 Å apart, two up and two down. The pairs that Se bridges at over 140° are Pu–Se–Pu at 5.72 Å (158°), all parallel.", "This is the lowest state found from 13 collinear starts. The list's distances and energies, per Pu, are from rougher runs with fewer k-points, on the structure relaxed from parallel spins. With the two compared states relaxed and with the full k-points, this state lies 8.8 meV per Pu below parallel spins. The list leaves out further states, from +3.8 up."]}}